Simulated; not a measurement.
{"formula": "Mg2VBr6", "space_group": "C2/m", "property": "Bader charges", "method": {"name": "r²SCAN+U+rVV10 (U = 1 eV on V), with Bader's analysis of the density", "program": "our DFT code", "known_error": "In our tests on over 100 crystals, our DFT code's and VASP's mean charges of an element differed by 0.01 e in the median, and by about 0.3 e at most, in perchlorates, where our DFT code's match a calculation with all the electrons."}, "notes": ["Sites are numbered by element in the order of the structure's list, and are given only where an element's atoms differ by 0.05 e or more.", "A Bader charge is not an oxidation state: in a salt it's usually smaller, and in an alloy it also counts how the atoms share the space.", "Our own script averages the atoms' charges, and gives any maximum of the density on a bond between two like atoms of a non-metal or metalloid to those atoms.", "The remaining notes are on the crystal's structure and ground state.", "In our tests on five chlorides and bromides, the gap in r²SCAN with a U was up to 1.5 eV too narrow.", "r²SCAN+U+rVV10 can choose the wrong magnetic order, or give one to a crystal that really has none."], "values": {"mean_charges_e": {"Mg": 1.71, "V": 1.35, "Br": -0.79}, "charges_of_unlike_sites_e": {"Br1": -0.79, "Br2": -0.86, "Br3": -0.73}, "mean_basin_volumes_Å3": {"Mg": 5.8, "V": 12.2, "Br": 35.3}}, "structure": {"cell": {"a": 16.679, "b": 3.806, "c": 7.66, "beta": 103.52}, "sites": [["Mg", "4i", 0.3336, 0, 0.6671], ["V", "2a", 0, 0, 0], ["Br", "4i", 0.1634, 0, 0.0879], ["Br", "4i", 0.1689, 0, 0.5779], ["Br", "4i", 0.498, 0, 0.7573]], "relaxed_in": "r²SCAN+U+rVV10 (U = 1 eV on V)", "starting_structure": "a calculated one from the Alexandria database"}, "ground_state": {"method": "r²SCAN+U+rVV10", "program": "our DFT code", "energy_above_hull_meV_per_atom": 0, "magnetic_order": "antiferromagnetic"}, "run_times": {"this_property": ["Our DFT code, r²SCAN+U+rVV10 single point with Bader charges (18 atoms, 96 k-points, spin-polarised): 55 s on 16 vCPUs (Intel Xeon)."]}}